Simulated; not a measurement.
{"formula": "BaFeSi4O10", "space_group": "P4/ncc", "property": "relaxed structure and ground state", "method": {"name": "r²SCANh", "program": "dft", "in_general": "The crystal is relaxed with density functional theory in a plane-wave PAW code, using r²SCANh, a hybrid of r²SCAN with a tenth of exact exchange, with spin. DFT starts from a learned potential's guess (PET-MAD or PET-OMat) where that lies near the starting structure, and from the starting structure too where the guess goes far. A few collinear magnetic orders are tried wherever a moment survives, and the relaxation keeps the starting symmetry unless such an order lowers it. All this is at 0 K, for perfectly ordered crystals, without zero-point energy, spin–orbit coupling, a Hubbard U or long-range dispersion forces. Here r²SCAN relaxes each crystal first and searches its magnetic orders. r²SCANh then relaxes it again on a coarser k-mesh, and its energy is corrected to the usual mesh by the change that r²SCAN shows between the two. That leaves an error of about 2 meV per atom in an insulator, and up to 20 in a metal. Where both functionals give a crystal no moments and a gap of over 0.15 eV, and r²SCAN shows that the coarser mesh displaces its structure, that is corrected in the same way."}, "structure": {"origin_choice": 2, "cell": {"a": 7.524, "c": 16.165}, "sites": [["Ba", "4b", 0.75, 0.25, 0], ["Fe", "4c", 0.25, 0.25, 0.092], ["Si", "16g", 0.0175, 0.066, 0.3455], ["O", "8f", 0.5286, 0.4714, 0.25], ["O", "16g", 0.0031, 0.2209, 0.8629], ["O", "16g", 0.0249, 0.1133, 0.0904]], "relaxed_in": "r²SCANh", "starting_structure": "a measured one from the Crystallography Open Database", "before_relaxation": {"space_group": "P4/ncc", "origin_choice": 2, "cell": {"a": 7.516, "c": 16.077}, "sites": [["Ba", "4b", 0.75, 0.25, 0], ["Fe", "4c", 0.25, 0.25, 0.092], ["Si", "16g", 0.0191, 0.0646, 0.3452], ["O", "8f", 0.5258, 0.4742, 0.25], ["O", "16g", 0.0025, 0.2223, 0.8623], ["O", "16g", 0.0254, 0.1085, 0.09]]}}, "values": {"volume_Å3_per_atom": 14.3, "density_g_per_cm3": 3.38, "formation_energy_eV_per_atom": -2.946, "band_gap_eV": 3.67, "least_direct_gap_eV": 3.67, "magnetic_order": "antiferromagnetic", "net_spin_moment_μB_per_formula_unit": 0.0, "largest_atomic_spin_moment_μB": 3.46}, "measured": ["Measured at an unlisted temperature: a = 7.516 Å and c = 16.077 Å (Hazen and Burnham, American Mineralogist 59, 1166, 1974; COD 9000418). The relaxed volume is 0.8% larger. In the measured cell, the relaxed fractional coordinates put every atom within 0.04 Å of its measured place."], "notes_on_the_results": {"notes": ["Relaxed BaFeSi₄O₁₀: space group P4/ncc, 64 atoms in the primitive cell, 14.30 Å³ per atom, 3.38 g/cm³", "Neighbours: Ba has 8 O (4 at 2.73 and 4 at 2.93 Å) [4 more O at 3.53 Å]. Fe has 4 O at 1.98 Å [FeO₄ square]. Si has 4 O (1 at 1.58, 1 at 1.61 and 2 at 1.63 Å) [SiO₄ tetrahedron, angles 106 to 115°]. O1 has 2 Si at 1.61 Å (177° apart). O2 has 2 Si at 1.63 Å (151° apart) and 1 Ba at 2.93 Å. O3 has 1 Si at 1.58 Å, 1 Fe at 1.98 Å (Si–O–Fe 133°) and 1 Ba at 2.73 Å. The shortest Si–Si distance is 3.15 Å, Fe–Si 3.28 Å and Ba–Si 3.49 Å.", "Formation energy: −2.946 eV per atom, from bcc Ba (space group Im-3m), ferromagnetic bcc Fe (space group Im-3m), Si (space group Fd-3m) and O₂ molecules.", "Magnetism: undecided, since r²SCANh can't rank its best parallel and opposed orders. The results here are for the one that is antiferromagnetic, with no net moment. Spins are parallel out to 6.10 Å, and opposed in all of the Fe–Fe pairs at 7.38 Å and in none at 7.52 Å. The spins form (001) layers 3.0 to 5.1 Å apart, two up and two down. The moments within atomic spheres, whose radii are about 0.4 of each atom's shortest bond and so grow with it, are Fe ±3.46, O3 ±0.05 μB. With these spins parallel, the net moment is 4.00 μB per formula unit, which counts the spin outside the spheres too. r²SCAN searched the magnetic orders from six collinear starts, and its best with opposed spins was then relaxed in r²SCANh, as were parallel spins. In r²SCANh it lies 0.2 meV per Fe below them, which is too little to rank them. The order that can't be ranked against this one has a net moment. In r²SCAN itself, the best order with opposed spins lies 0.2 meV per Fe below parallel spins.", "r²SCAN had relaxed the crystal to 14.37 Å³ per atom.", "Band gap (r²SCANh): 3.67 eV, direct, at a point near k = (0.37, 0.21, 0.25). The valence bands are as high at A, to within 0.01 eV. The conduction bands are as low at X, to within 0.01 eV. On this structure r²SCAN's gap is 2.09 eV, and direct. Here k is in the reciprocal axes of the conventional cell."]}, "run_times": {"this_calculation": ["The learned potential PET-OMat, first guess at the structure, which DFT may not use (64 atoms): 10 s on 4 vCPUs (AMD EPYC).", "r²SCAN single point, 11 runs (64 atoms, spin-polarised): from 11 s (8 k-points, light settings) to 62 s (75 k-points) on 16 vCPUs (AMD EPYC), summing to 5.3 min.", "r²SCAN single point, 3 runs (64 atoms): from 14 s (8 k-points, light settings) to 34 s (4 k-points, spin-polarised) on 4 vCPUs (AMD EPYC), summing to 80 s.", "r²SCAN relaxation (64 atoms, 18 k-points, spin-polarised, 6 steps): 29 s on 16 vCPUs (AMD EPYC).", "r²SCANh single point, 2 runs (64 atoms, 4 k-points, spin-polarised): 36 to 62 s each on 32 vCPUs.", "PBEsol+U single point, 4 runs (64 atoms, 4 k-points, spin-polarised): 17 to 19 s each on 4 vCPUs (AMD EPYC), summing to 72 s.", "PBEsol+U search for the lowest filling of the orbitals, 2 runs (64 atoms, 4 k-points, spin-polarised, light settings): 62 to 94 s each on 16 vCPUs (AMD EPYC).", "r²SCANh single point, 2 runs (64 atoms, 4 k-points, spin-polarised): 2.9 to 3.0 min each on 32 vCPUs (AMD EPYC).", "r²SCANh relaxation, 2 runs (64 atoms, 4 k-points, spin-polarised, 5 steps): 60 s to 2.0 min each on 32 vCPUs.", "r²SCAN single point with band energies, 2 runs (64 atoms, 75 k-points, spin-polarised): 57 s (bands at 18 k-points) and 64 s (bands at 34 k-points) on 16 vCPUs (AMD EPYC).", "r²SCANh single point with band energies (64 atoms, 8 k-points, bands at 3 k-points, spin-polarised): 87 s on 32 vCPUs (AMD EPYC).", "Together these used 9.4 vCPU-hours."]}}